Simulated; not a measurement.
{"formula": "Li2CeSbSe4", "space_group": "I-4m2", "property": "magnetic ground state among collinear orders", "method": {"name": "r²SCAN", "program": "dft", "known_error": "On compounds of Ce, Yb and the actinides in our tests, it told rightly whether a magnet has a net moment or is an antiferromagnet in 29 of 41, and gave moments to 30 of 43 that have no magnetic order. Its competing phases and elements may have used any of our builds. Put on one zero, their energies agreed within 0.13 meV per atom in nine of ten, but about one magnetic run in fifty ended in another state."}, "notes": ["The moments are spins alone, and a site's is that within a sphere whose radius is about 0.4 of its atom's shortest bond.", "The values with spin–orbit coupling rest on a further run, with no atom moved and the spins started along c. All the others leave it out. A small change in Ce's spin doesn't show that the coupling matters little.", "r²SCAN leaves the 4f electron of trivalent Ce at the Fermi level, which can make an insulator a metal. A partly filled 4f shell has several states in r²SCAN, and a calculation can end in one that is up to 0.1 eV per atom above the lowest.", "r²SCAN can give a metal moments that are too large, or that the real one lacks, and can choose the wrong order.", "The moment on Ce is the spin alone, without the orbital moment, which opposes the spin and is usually larger."], "caution": "Some of these results are doubtful; see the notes after them.", "structure": {"cell": {"a": 5.795, "c": 11.649}, "sites": [["Li", "2a", 0, 0, 0], ["Li", "2c", 0, 0.5, 0.25], ["Ce", "2b", 0, 0, 0.5], ["Sb", "2d", 0, 0.5, 0.75], ["Se", "4e", 0, 0, 0.2457], ["Se", "4f", 0, 0.5, 0.5036]], "relaxed_in": "r²SCAN", "starting_structure": "a calculated one from the Alexandria database"}, "values": {"magnetic_order": "antiferromagnetic", "kind_of_order_is_decided_in_this_method": false, "net_moment_μB_per_formula_unit": 0.0, "site_moments_μB": {"Ce": [0.92, -0.92]}, "with_spin_orbit": {"sizes_of_spin_moments_μB": {"Ce": 0.97}}, "without_it_on_the_same_k_points": {"sizes_of_spin_moments_μB": {"Ce": 0.99}}, "list_of_orders": [{"order": "the ground state's order (spins opposed in none of the Ce–Ce pairs at 5.79 Å and all at 7.14 Å)", "energy_meV_per_magnetic_atom": -37}, {"order": "spins opposed in all of the Ce–Ce pairs at 5.79 Å and half at 7.14 Å", "energy_meV_per_magnetic_atom": -2.2}, {"order": "spins opposed in half of the Ce–Ce pairs at 5.79 Å and half at 7.14 Å", "energy_meV_per_magnetic_atom": -1.3}, {"order": "parallel spins", "energy_meV_per_magnetic_atom": 0}]}, "ground_state": {"method": "r²SCAN", "program": "dft", "energy_above_hull_meV_per_atom": 21}, "notes_on_the_results": {"notes": ["By their coarse meshes of k-points, the list's energies can be several meV off.", "The magnetic order is undecided, since the lowest states are too close to rank with confidence. One of them has a net moment of 0.9 μB per formula unit, and the values are for another. Spins are parallel out to 5.80 Å, and opposed in all of the Ce–Ce pairs at 7.12 Å and in none at 8.20 Å. The spins form alternating (001) layers, 5.8 Å apart. The pairs that Se bridges at over 140° are Ce–Se–Ce at 5.80 Å (178°), all parallel.", "This is the lowest state found from five collinear starts. The list's distances and energies, per Ce, are from rougher runs with fewer k-points, on the structure relaxed from parallel spins. With the two compared states relaxed and with the full k-points, this state lies 0.4 meV per Ce below parallel spins. The list leaves out the state without moments, which lies at +416.", "The list's differences are far larger than the final runs', so its states probably have other fillings of the orbitals, and those differences aren't couplings of the spins."]}}